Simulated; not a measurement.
{"formula": "Li2NpO4", "space_group": "Pnma", "property": "magnetic ground state among collinear orders", "method": {"name": "r²SCAN", "program": "dft", "known_error": "On compounds of Ce, Yb and the actinides in our tests, it told rightly whether a magnet has a net moment or is an antiferromagnet in 29 of 41, and gave moments to 30 of 43 that have no magnetic order."}, "notes": ["The moments are spins alone, and a site's is that within a sphere whose radius is about 0.4 of its atom's shortest bond.", "A label such as O1 counts that element's sites, in the structure's order.", "The values with spin–orbit coupling rest on a further run, with no atom moved and the spins started along c. All the others leave it out. A small change in an actinide's spin doesn't show that the coupling matters little.", "A partly filled 5f shell has several states in r²SCAN, and a calculation can end in one that is up to 0.1 eV per atom above the lowest, with another gap and another ranking of the magnetic orders.", "The moments on neptunium are the spins alone, without the orbital moment, which opposes the spin and is usually as large or larger. The real moments on neptunium, and their order, may be quite different, or they may vanish.", "r²SCAN puts the filled 5f levels of neptunium too high and the empty ones too low, so the real gap may be much wider than r²SCAN's, as it was by 1.5 to 2 eV in our tests of three dioxides.", "With spin–orbit coupling a gap in r²SCAN is usually too narrow, so it needn't be nearer the real one than the gap without."], "caution": "Some of these results are doubtful; see the notes after them.", "values": {"magnetic_order": "antiferromagnetic", "kind_of_order_is_decided_in_this_method": true, "net_moment_μB_per_formula_unit": 0.0, "site_moments_μB": {"Np": [0.92, -0.92], "O1": [0.04, -0.04], "O2": [0.04, -0.04]}, "with_spin_orbit": {"sizes_of_spin_moments_μB": {"Np": 0.85}}, "without_it_on_the_same_k_points": {"sizes_of_spin_moments_μB": {"Np": 0.92}}, "list_of_orders": [{"order": "the ground state's order (spins opposed in all of the Np–Np pairs at 3.95 Å, none at 5.75 Å, all at 5.82 Å and none at 5.86 Å)", "energy_meV_per_magnetic_atom": -3.5}, {"order": "spins opposed in all of the Np–Np pairs at 3.95 Å, all at 5.75 Å, none at 5.82 Å and all at 5.86 Å", "energy_meV_per_magnetic_atom": -3.1}, {"order": "spins opposed in half of the Np–Np pairs at 3.95 Å, all at 5.75 Å, half at 5.82 Å and none at 5.86 Å", "energy_meV_per_magnetic_atom": -2.1}, {"order": "spins opposed in half of the Np–Np pairs at 3.95 Å, half at 5.75 Å, half at 5.82 Å and half at 5.86 Å", "energy_meV_per_magnetic_atom": -2.0}, {"order": "parallel spins", "energy_meV_per_magnetic_atom": 0}]}, "structure": {"cell": {"a": 10.429, "b": 6.014, "c": 5.096}, "sites": [["Li", "4a", 0, 0, 0], ["Li", "4c", 0.0755, 0.25, 0.4593], ["Np", "4c", 0.2609, 0.25, 0.0128], ["O", "4c", 0.1028, 0.25, 0.8251], ["O", "4c", 0.412, 0.25, 0.2167], ["O", "8d", 0.1638, 0.0127, 0.2653]], "relaxed_in": "r²SCAN", "starting_structure": "a guess, made by putting other elements into another crystal's structure, and relaxing or resizing it with learned potentials"}, "ground_state": {"method": "r²SCAN", "program": "dft", "energy_above_hull_meV_per_atom": 0}, "notes_on_the_results": {"notes": ["By their coarse meshes of k-points, the list's energies can be several meV off.", "Spins are opposed in all of the Np–Np pairs at 3.95 Å and in none at 5.10 Å. The spins form alternating (010) layers, 3.0 Å apart.", "This is the lowest state found from 15 collinear starts. The list's distances and energies, per Np, are from rougher runs with fewer k-points, on the structure relaxed from parallel spins. With the full k-points, and relaxed only where that promised a gain, this state lies 3.5 meV per Np below parallel spins. Relaxing this order promised next to no gain, so its structure is the one to which the parallel start relaxed. The list leaves out further states, from −1.9 up."]}}